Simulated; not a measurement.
{"formula": "Ba3SrSi8O8N8", "space_group": "P1", "property": "Pockels effect", "method": {"name": "r²SCAN perturbation theory for χ⁽²⁾, the Raman tensors, the Born charges and the vibrations at Γ, in a clamped cell at 0 K and at low optical frequency", "program": "The DFT code for χ⁽²⁾, the Raman tensors and the refractive indices for the vibrations, the Born charges and the clamped permittivity for the crystal's structure, with our own scripts for combining those by Veithen, Gonze and Ghosez's formula", "known_error": "In our tests on ten bulk crystals with gaps over 1.5 eV in r²SCAN, a main entry was typically 16% from the measured one and 0.6 to 1.3 times it, but three or four times off against films of AlN and GaN, and other entries were rougher."}, "notes": ["r is in Voigt's notation, with x along a, y along b and z normal to both. Symmetry gives the entries that aren't listed, and all change sign in the inverted crystal.", "Each largest value is over all polarisations of the light and directions of the field. The field's sense, which isn't given, is the one that makes r positive, and its parts' signs follow that.", "A field E changes the refractive index n by −n³rE/2.", "The electrons' and the ions' parts are given for the six largest entries only.", "The remaining notes are on the crystal's structure and ground state.", "The gap in r²SCAN is typically 20 to 30% too narrow, by our tests."], "values": {"largest_r_pm_per_V": 1.0, "largest_n3r_pm_per_V": 6.28, "largest_n3r_over_the_permittivity_along_the_field_pm_per_V": 0.57, "of_the_largest_r": {"light_polarised": "at θ = 44° from z and φ = 37° from x", "field": "at θ = 48° from z and φ = 8° from x", "electrons_part_pm_per_V": 0.25, "ions_part_pm_per_V": 0.75, "clamped_permittivity_along_the_field": 11.6, "vibrations_that_give_most": [{"frequency_cm-1": 42, "part_pm_per_V": 0.28, "kinetic_energy": "42% on Ba, 24% on Si, 15% on N and 10% on Sr"}, {"frequency_cm-1": 94, "part_pm_per_V": 0.22, "kinetic_energy": "38% on Ba, 27% on Si and 16% on N"}]}, "of_the_largest_n3r_over_the_permittivity": {"light_polarised": "at θ = 45° from z and φ = 28° from x", "field": "at θ = 29° from z and φ = 2° from x", "refractive_index": 1.847, "r_pm_per_V": 0.95, "electrons_part_pm_per_V": 0.25, "ions_part_pm_per_V": 0.7, "clamped_permittivity_along_the_field": 10.6, "vibrations_that_give_most": [{"frequency_cm-1": 140, "part_pm_per_V": 0.24, "kinetic_energy": "40% on Ba, 17% on N, 17% on Si, 14% on O and 13% on Sr"}, {"frequency_cm-1": 42, "part_pm_per_V": 0.17, "kinetic_energy": "42% on Ba, 24% on Si, 15% on N and 10% on Sr"}]}, "r_pm_per_V": {"r53": -0.74, "r31": -0.64, "r61": -0.43, "r21": -0.42, "r62": -0.25, "r51": -0.23, "r11": 0.19, "r23": -0.16, "r42": -0.12, "r22": 0.09, "r63": -0.08, "r32": 0.06, "r52": 0.06, "r43": -0.04, "r13": 0.02, "r33": 0.01, "r41": 0.0, "r12": 0.0}, "electrons_parts_pm_per_V": {"r53": -0.28, "r31": -0.29, "r61": -0.03, "r21": -0.27, "r62": -0.27, "r51": -0.01}, "ions_parts_pm_per_V": {"r53": -0.47, "r31": -0.35, "r61": -0.4, "r21": -0.15, "r62": 0.02, "r51": -0.23}, "refractive_indices_for_light_polarised": {"at θ = 6° from z and φ = 68° from x": 1.824, "at θ = 85° from z and φ = −94° from x": 1.862, "at θ = 88° from z and φ = 176° from x": 1.883}}, "structure": {"cell": {"a": 4.805, "b": 5.502, "c": 14.326, "alpha": 88.92, "beta": 89.24, "gamma": 90.03}, "sites": [["Ba", "1a", 0, 0, 0], ["Ba", "1a", 0.0043, 0.5052, 0.4449], ["Ba", "1a", 0.5022, 0.9864, 0.4973], ["Sr", "1a", 0.4815, 0.4734, 0.9388], ["Si", "1a", 0.4417, 0.9837, 0.7758], ["Si", "1a", 0.4461, 0.4908, 0.672], ["Si", "1a", 0.4679, 0.2013, 0.1717], ["Si", "1a", 0.4668, 0.6947, 0.2652], ["Si", "1a", 0.9642, 0.9992, 0.2714], ["Si", "1a", 0.9709, 0.5023, 0.1678], ["Si", "1a", 0.9436, 0.2961, 0.7708], ["Si", "1a", 0.9473, 0.7995, 0.6767], ["O", "1a", 0.0059, 0.0434, 0.3813], ["O", "1a", -0.0123, 0.3685, 0.878], ["O", "1a", 0, 0.8746, 0.5687], ["O", "1a", 0.0348, 0.5503, 0.0585], ["O", "1a", 0.508, 0.1465, 0.0623], ["O", "1a", 0.508, 0.6224, 0.3739], ["O", "1a", 0.4889, 0.913, 0.8842], ["O", "1a", 0.5048, 0.4409, 0.563], ["N", "1a", 0.1136, 0.7202, 0.2409], ["N", "1a", 0.0909, 0.0127, 0.7499], ["N", "1a", 0.1162, 0.2221, 0.1998], ["N", "1a", 0.0933, 0.5143, 0.6971], ["N", "1a", 0.5877, 0.2713, 0.7485], ["N", "1a", 0.5914, 0.7731, 0.7002], ["N", "1a", 0.6164, 0.9776, 0.242], ["N", "1a", 0.619, 0.4806, 0.1941]], "relaxed_in": "r²SCAN", "starting_structure": "a calculated one from the Materials Project"}, "ground_state": {"method": "r²SCAN", "program": "dft", "energy_above_hull_meV_per_atom": 3, "magnetic_order": "none"}, "notes_on_the_results": {"notes": ["The electrons' response keeps r²SCAN's own gap, which is about 4.4 eV on its k-mesh, though a mesh can miss the band edges. The cell is clamped, as above its acoustic resonances, so the part that a piezoelectric strain adds is left out.", "An assumed error of 0.06 eV/Å² in the force constants could change the largest r by about 0.14 pm/V.", "The product n³r is largest for about the same light and field as r.", "The structure was relaxed with older ones. The vibrations and the Born charges have the older ones too."]}, "run_times": {"this_property": ["r²SCAN DFPT Γ-point phonons, permittivity and Born charges with their ground state (28 atoms, 24 k-points, further k-points of its own for the field's response): 2.3 min on 16 vCPUs (Intel Xeon).", "r²SCAN DFPT Raman tensors and χ⁽²⁾ with their ground state (28 atoms, 24 k-points, further k-points of its own for the field's response): 14 min on 16 vCPUs (Intel Xeon).", "Together these used 4.3 vCPU-hours."]}}